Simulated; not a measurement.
{"property": "capture of carriers at a defect's level", "host": "α-quartz SiO₂", "formula": "SiO2", "space_group": "P3_221", "defect": "C on a site of O next to Mg on a site of Si", "symbol": "C_O–Mg_Si", "level": "(+2/+1)", "method": "Every value is calculated by DFT, and not measured, in our plane-wave PAW DFT code. Each is under its method's name: the screened hybrid HSE06; DD-r²SCAN, which is r²SCAN with a share of 1/ε∞ = 0.417 of unscreened exact exchange; the middle-range hybrid HISS; or plain r²SCAN, whose gap is too narrow. The cell has 144 sites, on r²SCAN's lattice, with one mean-value k-point and smooth cutoffs centred on 510 eV (HSE06 and HISS) and 540 eV (DD-r²SCAN and r²SCAN). Each charge's start came from a search of many sites, shapes and spins in r²SCAN and HSE06, on an earlier build. HSE06 relaxed those starts. To find two states that a downhill path joins, one charge's structure is then given the other charge and relaxed. Each method relaxed both states at those spins, and followed each along the line through the minima, with closed shells kept unpolarised. Lower electronic states were searched for at both minima's structures, and not at the other points. The points take a looser SCF tolerance than the default, which moved a test's energy by under 0.2 meV. Where the carrier leaves its orbital on the defect, the difference of the two curves is extended as a straight line. Levels have Kumagai and Oba's correction (Phys. Rev. B 89, 195205), and count from that method's own band edges. The ions beyond the cell are added, as a second vibration that a point charge displaces, to the relaxation energies, Huang–Rhys factors, light, barriers and cross-sections. Cross-sections follow Alkauskas, Yan and Van de Walle (Phys. Rev. B 90, 075202), on each method's anharmonic curves. All take HSE06's electron–phonon coupling with the bands within 26 meV of the edge, uncorrected for the cell's charge, and a point charge's Sommerfeld factor at HSE06's harmonic mean mass. That analysis is by our own code. There is no spin–orbit coupling, dispersion term, vibrational entropy or narrowing of the gap by vibrations.", "lab_check": {"result": "This kind missed most of the marks that were set before it was compared with measurements. Only its levels passed. The figures are HSE06's, mostly for Si, Ge and GaN, and no gate oxide or silicon nitride was checked.", "levels": "Passed in HSE06 and DD-r²SCAN, and missed in the other two. 55 of 57 were found, and missed by 0.13 eV on average (10% of the gap), and by up to 0.67. DD-r²SCAN's missed by 0.13, HISS's by 0.18 and r²SCAN's by 0.28. Differences within a host missed by 0.14 eV, which is 90% of their mean size, though those over 0.2 eV had the right sign in 93% of pairs. The only three in oxides (Ga₂O₃ and ZnO) were all about 0.4 eV too shallow (34 to 71% of their depth). HSE06's gaps of GaN and AlN are 8% too narrow, and the other hybrids' 5 to 16% too wide. Oxides' gaps may be further off.", "relaxation_energies": "Missed. 20 were too large by 0.17 eV on average (53% of the measured mean), as an offset and not a factor, and the other hybrids' were larger still. In GaN about 0.07 eV of that comes from how the measured ones are defined. Changes within a host were good to 28%, and those over 0.1 eV had the right sign in 96% of pairs. Ten phonon energies were 37% too low, largely as they leave out the ions beyond the cell.", "light": "Missed. All 16 energies were too low, by 0.45 eV on average (17%; DD-r²SCAN's missed by 12% and HISS's by 11%) and by up to 1.3 in ZnO, though changes over 0.2 eV within a host all had the right sign. Ten widths in GaN were within 11% on average, but their order was unreliable.", "cross_sections": "Missed badly. 30 of 44 got a value. The 16 that release under three times their relaxation energy were off by a median factor of 10, and by up to 10⁵. The other 14 were off by a median factor of about 6,000, and by up to 10¹⁰ or more, nearly all too low, as were all 7 at attractive centres.", "barriers": "Missed. The cross-sections' own had a value for only 11, which missed by 0.02 eV on average, or as much as their size. Of the 16 classical barriers on the curves, 8 were under 0.1 eV, and the rest were 0.12 to 2.3 eV. So a high barrier or a small cross-section here doesn't show that the real capture is slow."}, "known_error": "A random sample, of 69 levels of 25 defects, was repeated in HSE06 in a cell about twice as large, at one k-point. In gaps over 2 eV the levels moved by 0.3% of the gap on average, the relaxation energies by 1.5% of their mean and the barriers by 5% of theirs. In narrower gaps those were 1.3%, 7% and 27%, the last mostly in a few cases. Cross-sections typically moved under twofold, but at worst by over 10⁵ (in Ge). By the later, fuller set of those repeats, about one in nine distances between the minima, and one in seven Huang–Rhys factors, moved by 10% or more. Searching 26 crossings in all coordinates changed their barriers by about 20% of their mean, and lowered 5 by over 0.1 eV. In a small cell, VASP's HSE06 repeated 172 sums of the two relaxation energies to 0.3% of their mean in the wider gaps, and to 0.5% in the narrower. In one more it ended in another electronic state, and was 55% higher. A barrier that rests on an extended curve is rough. Searching 61 defects again, with three times the random moves, found a lower state at 7 of their 183 stable charges (4%).", "definitions": "Q is the mass-weighted distance along the straight line from the higher charge's minimum (x = 0) to the lower's (x = 1). A charge's relaxation energy is its energy at the other's structure above its own minimum. Its phonon energy is from the cell's curvature along Q about that minimum, and its Huang–Rhys factor counts the phonons in its relaxation. A barrier on the curves is the least classical energy at which the two states meet, with the carrier at its band's edge. Tunnelling or a crossing off the line can make a real activation energy far lower, and a repulsive centre's field adds to it. Marcus's is (released − λ)²/4λ, for the mean relaxation energy λ, where the two are within twofold. A capture is inverted if it releases more than the final charge's relaxation energy. Light's energies are vertical ones, between the level and that band's edge. They're given where they lie in the gap and both charges keep the carrier on the defect, and don't show that it glows. A width is at half height, for a Gaussian. It takes one vibration along the line for all those in the cell, and so is narrower than they would give wherever soft and stiff ones both take part. A cross-section is for direct capture by many phonons alone, into one final structure, and is the coefficient over √(3kT/m), with the density-of-states mass. It leaves out capture through excited or hydrogen-like states, other vibrations, Auger capture and light, so a real one can be far larger. The carrier is taken to be in its band, though many oxides trap holes by themselves. A host's atom between the sites, with an empty site beside it, has sometimes just swung aside by about 1 Å, with its bonds whole. A small v is a vacancy.", "notes_with_values_in_HSE06_unless_they_name_another_method": ["Some of these results are doubtful; see the notes after them."], "band_gap_eV": {"HSE06": 7.82, "DD-r²SCAN": 10.58, "HISS": 8.97, "r²SCAN": 6.61}, "level_above_valence_band_eV": {"HSE06": 3.1, "DD-r²SCAN": 4.57, "HISS": 3.67, "r²SCAN": 2.18}, "distance_between_the_minima_u½Å": {"HSE06": 3.01, "DD-r²SCAN": 2.81, "HISS": 2.87, "r²SCAN": 3.0}, "longest_move_of_an_atom_Å": {"HSE06": 0.27, "DD-r²SCAN": 0.23, "HISS": 0.25, "r²SCAN": 0.27}, "part_of_each_relaxation_energy_from_ions_beyond_the_cell_eV": 0.33, "states": [{"charge": 2, "net_spin_μB": 0, "structure_in_HSE06": "One C lies about midway between a 4-fold site of Si and a 2-fold site of O, both empty, with 2 O at 1.25 to 1.35 Å and 1 Si at 2.12 Å. One Mg lies between the sites, with 5 O at 1.88 to 2.45 Å. Those two atoms are 2.82 Å apart.", "relaxation_energy_eV": {"HSE06": 1.84, "DD-r²SCAN": 1.96, "HISS": 1.92, "r²SCAN": 1.77}, "phonon_energy_meV": {"HSE06": 36, "DD-r²SCAN": 40, "HISS": 38, "r²SCAN": 35}, "Huang_Rhys_factor": {"HSE06": 45.0, "DD-r²SCAN": 44.0, "HISS": 44.0, "r²SCAN": 44.0}}, {"charge": 1, "net_spin_μB": 1, "structure_in_HSE06": "One C lies 0.91 Å from a 2-fold site of O, with 2 O at 1.34 to 1.44 Å and 1 Si at 1.98 Å. One Mg lies between the sites, with 4 O at 1.82 to 2.08 Å. A 4-fold site of Si is empty, 1.16 Å from the C and 2.08 Å from the Mg. Those two atoms are 2.89 Å apart.", "relaxation_energy_eV": {"HSE06": 1.83, "DD-r²SCAN": 1.91, "HISS": 1.89, "r²SCAN": 1.79}, "phonon_energy_meV": {"HSE06": 39, "DD-r²SCAN": 43, "HISS": 42, "r²SCAN": 39}, "Huang_Rhys_factor": {"HSE06": 41.0, "DD-r²SCAN": 39.0, "HISS": 40.0, "r²SCAN": 40.0}}], "electron_capture": {"reaction": "C_O–Mg_Si(+2) + e⁻ → C_O–Mg_Si(+1)", "centre": "attractive", "energy_released_eV": {"HSE06": 4.73, "DD-r²SCAN": 6.01, "HISS": 5.31, "r²SCAN": 4.42}, "barrier_rests_on_an_extended_curve_in": "HSE06, DD-r²SCAN, HISS and r²SCAN", "barrier_on_the_curves_eV": {"DD-r²SCAN": "over 2.5"}, "Marcus's_barrier_eV": {"HSE06": 1.14, "DD-r²SCAN": 2.15, "HISS": 1.53, "r²SCAN": 0.98}, "emitted_light_eV": {"HSE06": 2.9, "DD-r²SCAN": 4.11, "HISS": 3.42, "r²SCAN": 2.63}, "its_width_at_0_K_eV": {"HSE06": 0.71, "DD-r²SCAN": 0.73, "HISS": 0.73, "r²SCAN": 0.7}, "absorbed_light_that_frees_the_carrier_eV": {"HSE06": 6.57, "DD-r²SCAN": 7.97, "HISS": 7.22, "r²SCAN": 6.2}, "doubts_on_the_cross_section": "An attractive centre often captures much faster through its hydrogen-like states.", "direct_multiphonon_cross_section_at_300_K_cm²": {"HSE06": 8.1e-24, "DD-r²SCAN": "under 1e-24", "HISS": "under 1e-24", "r²SCAN": 2.5e-22}, "in_HSE06": {"coupling_eV_per_u½Å": 0.018, "coupling_taken_at": "C_O–Mg_Si(+1)", "Sommerfeld_factor_at_300_K": 51.0, "coefficient_at_300_K_cm³_per_s": 1.3e-16, "cross_section_cm²": {"150 K": "under 1e-24", "450 K": 1.2e-22}, "its_activation_energy_near_300_K_eV": 0.14}}, "hole_capture": {"reaction": "C_O–Mg_Si(+1) + h⁺ → C_O–Mg_Si(+2)", "centre": "repulsive", "energy_released_eV": {"HSE06": 3.1, "DD-r²SCAN": 4.57, "HISS": 3.67, "r²SCAN": 2.18}, "barrier_on_the_curves_eV": {"r²SCAN": 0.03}, "Marcus's_barrier_eV": {"HSE06": 0.22, "DD-r²SCAN": 0.9, "HISS": 0.41, "r²SCAN": 0.02}, "emitted_light_eV": {"HSE06": 1.26, "DD-r²SCAN": 2.61, "HISS": 1.75, "r²SCAN": 0.41}, "its_width_at_0_K_eV": {"HSE06": 0.73, "DD-r²SCAN": 0.78, "HISS": 0.76}, "absorbed_light_that_frees_the_carrier_eV": {"HSE06": 4.93, "DD-r²SCAN": 6.47, "HISS": 5.55, "r²SCAN": 3.98}, "doubts_on_the_cross_section": "In r²SCAN the curves cross close to the minimum at which the coupling was taken, where a coupling that is linear in the move vanishes, so the cross-section may be off tenfold or more, mostly by being too small. A point charge overstates the repulsion of so heavy or weakly screened a carrier.", "direct_multiphonon_cross_section_at_300_K_cm²": {"HSE06": "under 1e-24", "DD-r²SCAN": "under 1e-24", "HISS": "under 1e-24", "r²SCAN": "under 1e-24"}, "in_HSE06": {"coupling_eV_per_u½Å": 0.0092, "coupling_taken_at": "C_O–Mg_Si(+1)", "Sommerfeld_factor_at_300_K": 4.2e-10}}, "agreement_between_methods": {"the_level_lies": {"in the gap's lower half": "HSE06, DD-r²SCAN, HISS and r²SCAN"}, "the_lower_barrier_on_the_curves_is": {"the hole's": "HSE06, DD-r²SCAN, HISS and r²SCAN"}, "the_electron's_capture_is": {"inverted": "HSE06, DD-r²SCAN, HISS and r²SCAN"}, "the_hole's_capture_is": {"inverted": "HSE06, DD-r²SCAN, HISS and r²SCAN"}, "range_of_λ_among_the_hybrids_as_percent_of_its_mean": 5}, "atoms_in_HSE06": {"orbital_that_takes_the_carrier": "By Löwdin's projections at x = 0.5 and one k-point, which can make like atoms differ, it has 63% on C1 (mostly p), 16% on O1 (mostly p) and 6% on O2 (mostly p), and 0% on the half of the atoms that is furthest from the defect.", "bonds_and_near_distances_that_change_most_Å_from_+2_to_+1": ["O6–Mg1 2.450 → 2.654", "Si1–C1 2.124 → 1.985", "Si2–O1 1.785 → 1.670", "O2–Mg1 2.094 → 1.984", "O2–C1 1.351 → 1.441", "O1–C1 1.254 → 1.341"], "columns": "atom | place at x = 0, in Å from the defect's middle | move to x = 1, in Å | moments at x = 0 and 1, in μB | Bader charges likewise", "nearest_atoms": ["C1 | 1.39 0.18 -0.19 | 0.15 0.08 0.15 | 0.00 0.60 | 1.17 0.49", "Mg1 | -1.39 -0.18 0.19 | 0.08 -0.05 -0.06 | 0.00 0.01 | 1.77 1.77", "O1 | 1.92 0.65 -1.23 | -0.06 -0.02 -0.06 | 0.00 0.14 | -1.37 -1.42", "O2 | 0.40 0.89 0.40 | -0.08 -0.01 0.00 | 0.00 0.08 | -1.46 -1.47", "O3 | -0.36 -1.04 -1.13 | -0.19 -0.16 -0.09 | 0.00 0.01 | -1.60 -1.66", "O4 | -3.39 -0.60 0.35 | 0.04 0.02 -0.02 | 0.00 0.00 | -1.70 -1.70", "O5 | -1.65 -1.54 1.72 | 0.03 0.00 -0.01 | 0.00 0.00 | -1.69 -1.69", "Si1 | 2.00 -1.57 0.83 | 0.02 0.12 -0.02 | 0.00 0.06 | 3.24 3.23", "O6 | -1.51 1.61 1.85 | 0.03 0.06 0.11 | 0.00 0.00 | -1.68 -1.68", "Si2 | 2.14 2.07 -2.28 | -0.01 -0.09 0.05 | 0.00 0.02 | 3.34 3.35", "O7 | -1.41 -1.54 -3.52 | 0.01 -0.13 -0.15 | 0.00 0.00 | -1.67 -1.68"]}, "curves_in_HSE06": {"columns": "x | Q in u½Å | the cell's energy in eV above its own minimum, of C_O–Mg_Si(+2) | of C_O–Mg_Si(+1). Brackets mark a point that the curve leaves out, as one charge's electrons are changing their state there or before it, and a dash one that wasn't obtained.", "points": ["-1.51 | -4.53 | 2.595 | –", "-1.07 | -3.23 | 1.380 | (4.901)", "-0.68 | -2.05 | 0.581 | 3.795", "-0.31 | -0.94 | 0.129 | 2.456", "0.00 | 0.00 | 0.000 | 1.498", "0.25 | 0.75 | 0.089 | 0.874", "0.50 | 1.50 | 0.364 | 0.401", "0.75 | 2.26 | 0.836 | 0.103", "1.00 | 3.01 | 1.510 | 0.000", "1.29 | 3.89 | 2.550 | 0.147", "1.59 | 4.78 | 3.846 | 0.603", "1.90 | 5.71 | 5.363 | 1.398", "2.22 | 6.69 | (7.072) | 2.594"]}, "host_crystal": {"primitive_cell_Å": ["4.9192 0.0000 0.0000", "-2.4596 4.2602 0.0000", "0.0000 0.0000 5.4160"], "supercell_matrix": [[-2, 1, 0], [-2, -3, 0], [2, 1, 2]], "nearest_image_Å": 13, "means_over_directions_in_r²SCAN": {"optical_permittivity": 2.4, "static_permittivity": 4.5, "mean_longitudinal_optical_phonon_meV": 124}, "masses_of_one_band_and_valley_in_HSE06": {"electron": {"density_of_states": 0.49, "harmonic_mean": 0.49}, "hole": {"density_of_states": 4.2, "harmonic_mean": 3.0}}}, "notes_on_the_results": {"notes_with_values_in_HSE06_unless_they_name_another_method": ["This C_O–Mg_Si(+2) lies 0.09 eV above the lowest that was found at that charge, and so is metastable. The level between the two charges' lowest states is at 3.12 eV from the valence band's edge.", "In C_O–Mg_Si(+2), Mg has left its site.", "In C_O–Mg_Si(+2) the parts have moved apart.", "This C_O–Mg_Si(+1) lies 0.06 eV above the lowest that was found at that charge, which is no longer the defect as it's named. The level between the two charges' lowest states is at 3.12 eV from the valence band's edge.", "In C_O–Mg_Si(+1), Mg has left its site.", "A level that involves a strongly relaxed state can depend on the cell. "]}, "run_times": ["HSE06 relaxation and search for lower electronic states in our DFT code, 4 runs (144 atoms): 16 to 38 s each on one H100.", "HSE06 in our DFT code: both charges' relaxations, the points of both curves, and the searches for lower electronic states (144 atoms): 169 s on one H100.", "HSE06 relaxation of the perfect supercell, and band edges in the primitive cell, in our DFT code (144 atoms): 15 s on one H200.", "HSE06 electron–phonon couplings with the band edges in our DFT code (144 atoms): 111 s on one H100.", "DD-r²SCAN in our DFT code: both charges' relaxations, the points of both curves, and the searches for lower electronic states (144 atoms): 180 s on one H100.", "DD-r²SCAN relaxation of the perfect supercell, and band edges in the primitive cell, in our DFT code (144 atoms): 14 s on one H200.", "HISS in our DFT code: both charges' relaxations, the points of both curves, and the searches for lower electronic states (144 atoms): 180 s on one H100.", "HISS relaxation of the perfect supercell, and band edges in the primitive cell, in our DFT code (144 atoms): 24 s on one H200.", "r²SCAN in our DFT code: both charges' relaxations, the points of both curves, and the searches for lower electronic states (144 atoms): 635 s on 32 vCPUs (AMD EPYC 9755).", "r²SCAN relaxation of the perfect supercell, and band edges in the primitive cell, in our DFT code (144 atoms): 10 s on 32 vCPUs (AMD EPYC)."]}